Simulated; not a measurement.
{"formula": "LaNi4Sn", "space_group": "Cmmm", "property": "surface energy and work function", "of": {"face": "(1 1 0)", "terminations": ["half a plane of Ni, with NiSn at 0.84 Å beneath it as cut", "half a plane of Ni, with LaNi at 1.40 Å beneath it as cut"]}, "method": {"name": "r²SCAN on a slab", "program": "dft", "known_error": "In our r²SCAN tests, work functions were 0.2 eV too low on average and up to 0.7 (37 faces of 16 crystals), and five elements' mean surface energies within 21% of measurement; compounds' are untested."}, "notes": ["The slab has no spin, so any moment that Ni would take up at the face is left out.", "The surface stress is rough: in our test on one face of a metal, it went from 0.8 to 1.9 N/m with the mesh and the thickness.", "The cut leaves half of one plane on each side, and a face that ends in a whole plane can have very different values.", "The cut breaks 21.2 La–Ni (2.77 to 3.29 Å), 18.9 Ni–Ni (2.50 to 2.83 Å), 9.4 La–Sn (3.32 Å) and 9.4 Ni–Sn (2.57 to 2.65 Å) bonds per nm², for the two new faces together.", "The slab's two sides differ, so its energy and stress are their means, and any pair of numbers is in the order of the terminations.", "The slab is bare and stoichiometric. A learned potential (PET-OMat) chose its cut and starting positions, from which r²SCAN relaxed it, with its middle held. A reconstruction may have been missed, and no other thickness was tried.", "The values leave out spin–orbit coupling."], "values": {"mean_surface_energy_J_per_m2": 1.51, "work_function_eV": [4.53, 3.59], "mean_tensile_surface_stress_averaged_over_directions_N_per_m": 1.9, "outer_atoms_move_out_from_slab_middle_A": [{"Ni": -0.43}, {"Ni": -0.42}]}, "structure": {"cell": {"a": 5.204, "b": 8.868, "c": 4.122}, "sites": [["La", "2a", 0, 0, 0], ["Ni", "4f", 0.25, 0.25, 0.5], ["Ni", "4i", 0, 0.3121, 0], ["Sn", "2c", 0.5, 0, 0.5]], "relaxed_in": "r²SCAN", "starting_structure": "a guess, made by putting other elements into another crystal's structure, and relaxing or resizing it with learned potentials", "slab": {"atoms": 48, "thickness_A": 18.0, "surface_cell": {"a": 6.59, "b": 6.59, "gamma": 77.4}}}, "ground_state": {"method": "r²SCAN", "program": "dft", "energy_above_hull_meV_per_atom": 31, "magnetic_order": "none"}, "notes_on_the_results": {"notes": ["Another cut of this face gives 1.49 J/m², as the mean of its two sides."]}, "run_times": {"this_property": ["The learned potential PET-OMat, first guess at the structure, which DFT may not use (6 atoms): 7 s on 4 vCPUs (AMD EPYC).", "The learned potential PET-OMat, screening and relaxations of candidate slabs, 3 runs (at most 112 atoms): from 43 s (1 face) to 3.7 min (12 faces) on 16 vCPUs (AMD EPYC), summing to 5.5 min.", "r²SCAN relaxation in a fixed cell, 4 runs (cell with vacuum): from 46 s (24 atoms, 64 k-points, 6 steps) to 94 s (48 atoms, 36 k-points, 6 steps) on 16 vCPUs (AMD EPYC), summing to 4.0 min.", "r²SCAN single point, 7 runs: from 10 s (6 atoms, 2,310 k-points) to 3.2 min (48 atoms, 81 k-points, cell with vacuum) on 16 vCPUs, summing to 8.5 min.", "r²SCAN single point (6 atoms, 1,936 k-points): 44 s on 4 vCPUs (Intel Xeon).", "Together these used 4.8 vCPU-hours.", "These runs were for 4 cuts of its faces together."]}}